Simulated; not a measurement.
{"formula": "LiTlCdTe2", "space_group": "C2/m", "property": "relaxed structure and formation energy", "method": {"name": "r²SCAN+rVV10", "program": "our DFT code"}, "notes": ["The values with spin–orbit coupling rest on a further run, with no atom moved. All the others leave it out. In our tests on six compounds, our DFT code and VASP differed by 0.01 eV per atom on average in the coupling's effect on the formation energy.", "The hull is built from a list of measured and predicted phases of these elements, in the same method. Most of those were relaxed by a learned potential and then loosely by DFT, which in a few left the potential's cell as it was.", "Without spin–orbit coupling, which lowers free atoms of Tl, Pb, Bi and Po, the cohesive energy is too high.", "A label such as Te1 counts that element's sites, in the structure's order.", "The formation energy is relative to bcc Li, hcp Tl, hcp Cd and trigonal Te.", "Our list of phases has no other structure of this formula, so none was compared.", "The gap in r²SCAN+rVV10 is typically 20 to 30% too narrow, by our tests.", "With spin–orbit coupling a gap in r²SCAN+rVV10 is usually too narrow, so it needn't be nearer the real one than the gap without."], "values": {"formation_energy_eV_per_atom": -0.637, "energy_above_hull_meV_per_atom": 26, "cohesive_energy_eV_per_atom": 2.7, "band_gap_eV": 1.67, "gap_is_direct": false, "least_direct_gap_eV": 1.78, "density_g_per_cm3": 6.27, "volume_Å3_per_atom": 30.65, "magnetic_order": "none", "formation_energy_with_spin_orbit_eV_per_atom": -0.605, "band_gap_with_spin_orbit_eV": 1.44, "least_direct_gap_with_spin_orbit_eV": 1.59, "dimensions_of_bonding": 3, "is_polar": false, "nearest_neighbours_Å": {"Li–Te": 2.75, "Cd–Te": 2.83, "Tl–Te": 3.46}, "neighbours": {"Li": "4 Te (1 at 2.75, 2 at 2.79 and 1 at 2.82 Å) and 2 Cd at 3.19 Å [LiTe₄ tetrahedron, angles 101 to 114°]", "Tl": "5 Te (4 at 3.46 and 1 at 3.48 Å) [TlTe₅ square pyramid]", "Cd": "4 Te (3 at 2.83 and 1 at 2.91 Å) and 2 Li at 3.19 Å [CdTe₄ tetrahedron, angles 97 to 114°]", "Te1": "1 Li at 2.82 Å, 2 Cd at 2.83 Å and 3 Tl (2 at 3.46 and 1 at 3.48 Å)", "Te2": "3 Li (1 at 2.75 and 2 at 2.79 Å), 2 Cd at 2.83 and 2.91 Å and 2 Tl at 3.46 Å"}, "shortest_distances_of_other_pairs_Å": {"Li–Li": 3.53, "Cd–Cd": 3.81, "Tl–Cd": 3.95, "Li–Tl": 3.99}, "lowest_mixture_of_other_formulas": [{"formula": "CdTe", "space_group": "F-43m", "share_of_atoms": 0.4, "formation_energy_eV_per_atom": -0.517, "structure_is_from": "the Materials Project"}, {"formula": "Li2Te", "space_group": "Fm-3m", "share_of_atoms": 0.3, "formation_energy_eV_per_atom": -1.178, "structure_is_from": "the Materials Project"}, {"formula": "Tl2Te", "space_group": "C2/c", "share_of_atoms": 0.3, "formation_energy_eV_per_atom": -0.342, "structure_is_from": "the Materials Project"}], "energy_above_that_mixture_meV_per_atom": 26}, "structure": {"cell": {"a": 14.473, "b": 4.689, "c": 11.364, "beta": 127.36}, "sites": [["Li", "4i", 0.1362, 0, 0.4262], ["Tl", "4i", 0.3246, 0, 0.8663], ["Cd", "4i", 0.4485, 0, 0.3009], ["Te", "4i", 0.0801, 0, 0.858], ["Te", "4i", 0.3206, 0, 0.4149]], "relaxed_in": "r²SCAN+rVV10", "before_relaxation": {"source": "a calculated one from the Alexandria database", "space_group": "C2/m", "cell": {"a": 15.017, "b": 4.724, "c": 11.61, "beta": 127.38}, "sites": [["Li", "4i", 0.14, 0, 0.4292], ["Tl", "4i", 0.3088, 0, 0.8682], ["Cd", "4i", 0.4535, 0, 0.3102], ["Te", "4i", 0.0728, 0, 0.8487], ["Te", "4i", 0.32, 0, 0.4132]]}}, "notes_on_the_results": {"notes": ["DFT reaches this structure both by itself and after a learned potential has taken the relaxation's first steps. No distortion of lower symmetry was looked for, except any that an order of spins or orbitals brings, so the crystal may be unstable against one.", "Through its 4 Te, Li shares edges with 2 Li, 1 Tl and 2 Cd, and corners with 2 Li (Li–Te–Li 114°), 7 Tl and 4 Cd. Through its 5 Te, Tl shares edges with 1 Li, 4 Tl and 3 Cd, and corners with 7 Li and 4 Cd. Through its 4 Te, Cd shares edges with 2 Li, 3 Tl and 1 Cd, and corners with 4 Li, 4 Tl and 2 Cd (Cd–Te–Cd 112°).", "No moments survive from a start with parallel spins.", "The band gap is indirect, from Γ to a point near k = (0.83, 0, −0.07). The least direct gap lies at a point near k = (0.77, 0, 0.09). Here k is in the reciprocal axes of the conventional cell."], "on_the_method": {"known_error": "On compounds with a large volume per atom in our tests, it missed measured formation enthalpies by 0.06 eV per atom and volumes by 1.7% on average. Its competing phases and elements may have used any of our builds. Put on one zero, their energies agreed within 0.13 meV per atom in nine of ten, but about one magnetic run in fifty ended in another state."}}, "run_times": {"relaxation_and_ground_state": ["The learned potential PET-MAD, first guess at the structure, which DFT may not use (10 atoms): 15 s on 4 vCPUs (AMD EPYC).", "Our DFT code, r²SCAN+rVV10 single point, 3 runs (10 atoms): from 17 s (24 k-points) to 31 s (30 k-points, spin-polarised) on 4 vCPUs (Intel Xeon), summing to 77 s.", "Our DFT code, r²SCAN+rVV10 relaxation, 2 runs (10 atoms): 8 s (144 k-points, 2 steps) and 11 s (30 k-points, 8 steps) on 16 vCPUs (AMD EPYC).", "Our DFT code, r²SCAN+rVV10 relaxation, 2 runs (10 atoms, 24 k-points, 5 steps): 32 to 37 s each on 4 vCPUs (Intel Xeon).", "Our DFT code, r²SCAN+rVV10 single point with band energies, 2 runs (10 atoms, 30 k-points): 10 s (bands at 46 k-points) and 16 s (bands at 84 k-points) on 16 vCPUs (Intel Xeon).", "Our DFT code, r²SCAN+rVV10 single point with band energies, 2 runs (10 atoms, 30 k-points): 21 s (bands at 11 k-points) and 33 s (bands at 33 k-points) on 4 vCPUs (Intel Xeon).", "Our DFT code, r²SCAN+rVV10+SOC single point with band energies, 2 runs (10 atoms, 24 k-points): 19 s (bands at 13 k-points) and 20 s (with a search for the band edges over many further k-points) on 16 vCPUs (Intel Xeon).", "Together these used 37 vCPU-minutes."]}}